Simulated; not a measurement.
{"material": "amorphous Si₃₇Hf₃₄Al₂₉ oxide", "family": "amorphous high-κ oxides", "design": {"base": "Hf", "second": "Al", "second_percent": 29, "third": "Si", "third_percent": 37, "fourth": null, "fourth_percent": 0, "nitrogen": 0}, "nominal_atomic_percent": {"Al": 10.16, "Hf": 11.91, "O": 64.97, "Si": 12.96}, "method": "One cell of this glass, which learned potentials quenched from the melt and DFT then relaxed. One cell's values scatter about the glass's. Springs kept the hot anions from pairing. So fast a quench leaves more disorder than a real glass has, and the composition may really crystallise or unmix. VASP then calculated the cells in r²SCAN+rVV10 at one k-point, without spin. A cell counts as relaxed if no force is over 0.15 eV/Å. A learned potential proposes how the ions follow a strain or a field, and directions in which it slides are pinned. That can leave one cell's modulus a fifth too high. The moduli are Voigt's averages, an upper bound. Neighbours are counted within 1.32 times the cation's usual distance to its three nearest anions, and their means are over the cations. The mean bond length averages each kind of bond's median. The formation energy is from the elements' crystals and molecules, whose runs had their own cutoff and k-meshes, with no correction. The electrons' responses are plain r²SCAN's. The spectrum is of independent electrons on a finer mesh, with the empty bands raised by HSE06's shift. Tauc's line is fitted where α is 30,000 to 200,000 per cm, and no gap is given where it ends well below the cells' lowest transitions. The index is at 633 nm, from ε∞ in a finite field, with that spectrum's dispersion.", "check_against_measurements": {"summary": "Against measurements on dense films and bulk glasses of oxides and oxynitrides, this method's mean error, and its root-mean-square error in a change, were: density 1% low and 5% (45 cases); Young's modulus 18% low and 21% (29 cases); index 1% high and 3% (34 cases); dielectric constant κ 3% low and 37% (76 cases); Tauc gap 13% low and 23% (31 cases, and 1 with no value). Over amorphous materials of all sorts, they were 1% high and 2% for 50 bond lengths, and 1% high and 13% for 53 coordination numbers. No formation energy or thermal conductivity was compared.", "properties": {"density": {"bar": "met", "least_change_taken_as_resolved": "12%"}, "Young's modulus": {"bar": "missed, with an error in a change of 21% (23% among films), against a bar of 11% and 64% for predicting no change", "least_change_taken_as_resolved": "26%"}, "refractive index": {"bar": "missed, with an error in a change of 4.1% among films, against a bar of 3.5% and 19% for predicting no change", "least_change_taken_as_resolved": "7%"}, "dielectric constant κ": {"bar": "missed, with an error in a change of 37% (45% among films), against a bar of 15% and 90% for predicting no change", "least_change_taken_as_resolved": "57%"}, "Tauc gap": {"bar": "missed, with an error in a change of 23%, against a bar of 9% and 39% for predicting no change", "least_change_taken_as_resolved": "26%"}, "mean bond length": {"bar": "missed, with an error in a change of 2.7% among films, against a bar of 2% and 22% for predicting no change", "least_change_taken_as_resolved": "4%"}, "mean coordination number": {"bar": "missed, with an error in a change of 13% (15% among films), against a bar of 10% and 69% for predicting no change", "least_change_taken_as_resolved": "17%"}}}, "atoms_in_the_cell": {"Al": 10, "Hf": 12, "O": 65, "Si": 13}, "density_g_per_cm3": 4.976, "youngs_modulus_gpa": 104.062, "mean_coordination": 4.914, "mean_bond_length_angstrom": 1.879, "formation_energy_ev_per_atom": -3.269, "static_dielectric_constant": 8.964, "refractive_index": 1.74, "tauc_gap_ev": 5.864, "bulk_modulus_gpa": 63.352, "shear_modulus_gpa": 42.432, "electronic_dielectric_constant": 2.969, "hse06_gap_between_levels_at_gamma_ev": 5.708, "failures": [], "structure_from_the_learned_potential": {"cubic_cell_side_angstrom": 10.906, "positions_angstrom": {"Al": [[7.404, 9.617, 9.216], [4.027, 1.042, 1.986], [8.59, 8.308, 6.88], [6.598, 4.138, 5.917], [6.651, 1.643, 7.996], [7.601, 7.726, 1.054], [2.143, 0.613, 4.415], [4.947, 6.484, 10.629], [6.399, 0.367, 3.325], [0.663, 6.138, 9.993]], "Hf": [[4.484, 9.418, 0.291], [7.992, 3.368, 2.715], [7.524, 4.488, 10.253], [1.537, 10.883, 0.521], [0.185, 2.818, 2.758], [6.522, 1.186, 0.318], [2.339, 10.173, 6.907], [5.604, 6.907, 7.656], [3.138, 4.242, 6.71], [9.782, 0.118, 7.8], [9.919, 1.788, 10.593], [9.971, 0.254, 4.595]], "O": [[2.53, 0.526, 2.689], [9.618, 2.23, 8.586], [10.331, 7.16, 2.26], [6.583, 5.693, 6.576], [5.826, 9.495, 4.167], [1.041, 10.462, 5.378], [7.764, 8.126, 5.343], [2.528, 9.343, 10.274], [2.52, 4.807, 4.941], [8.364, 0.675, 10.899], [5.149, 1.361, 4.078], [9.828, 4.222, 6.652], [4.429, 4.346, 3.067], [1.954, 3.639, 2.647], [3.179, 0.498, 8.273], [3.945, 7.67, 4.19], [2.252, 3.017, 7.994], [7.091, 8.314, 8.066], [3.528, 8.464, 1.721], [10.593, 10.519, 10.058], [0.406, 5.437, 8.43], [7.074, 1.641, 2.22], [5.517, 1.106, 6.782], [5.902, 7.719, 0.597], [3.528, 0.346, 0.406], [1.294, 1.595, 10.035], [3.916, 5.726, 7.585], [9.304, 2.043, 3.467], [6.05, 10.351, 10.163], [9.489, 1.534, 6.235], [5.448, 10.786, 1.818], [4.375, 7.875, 9.51], [7.206, 3.909, 4.346], [10.749, 7.683, 10.158], [9.78, 4.553, 2.623], [8.435, 6.11, 0.797], [8.768, 4.992, 8.876], [8.84, 3.263, 0.452], [9.515, 6.862, 7.055], [0.526, 9.381, 1.291], [7.894, 10.614, 4.047], [9.297, 9.165, 8.548], [0.178, 1.457, 1.319], [7.507, 2.986, 7.076], [6.562, 4.228, 1.334], [3.515, 10.13, 5.2], [6.139, 5.787, 9.535], [2.168, 8.458, 7.857], [0.671, 1.621, 4.215], [6.56, 2.544, 9.613], [2.309, 6.642, 9.991], [7.659, 8.305, 2.657], [7.722, 0.258, 8.265], [4.919, 3.414, 5.982], [4.274, 5.13, 0.545], [3.054, 1.701, 5.561], [0.851, 0.624, 7.687], [8.385, 8.859, 10.762], [2.56, 6.138, 2.611], [0.081, 5.225, 0.449], [9.475, 9.884, 6.236], [4.7, 2.486, 1.222], [4.85, 8.377, 6.512], [10.122, 9.554, 3.472], [1.512, 8.32, 3.459]], "Si": [[4.935, 4.076, 1.543], [7.454, 8.988, 4.075], [2.863, 4.749, 3.364], [4.565, 8.892, 5.039], [1.961, 1.541, 8.549], [9.906, 8.992, 10.085], [4.674, 1.772, 5.584], [9.871, 5.492, 7.74], [0.144, 8.575, 2.632], [2.898, 7.665, 2.961], [2.695, 8.027, 9.32], [9.167, 2.85, 7.11], [9.934, 5.786, 1.511]]}}, "structure_relaxed_by_dft": {"cubic_cell_side_angstrom": 10.84, "positions_angstrom": {"Al": [[7.495, 9.602, 9.237], [4.003, 1.036, 2.032], [8.571, 8.296, 6.927], [6.509, 4.111, 5.933], [6.599, 1.605, 7.962], [7.617, 7.711, 1.047], [2.113, 0.468, 4.372], [4.728, 6.598, 10.76], [6.352, 0.313, 3.326], [0.694, 6.065, 9.888]], "Hf": [[4.528, 9.423, 0.21], [7.927, 3.349, 2.734], [7.384, 4.551, 10.21], [1.522, 0.066, 0.522], [0.171, 2.763, 2.808], [6.486, 1.243, 0.33], [2.419, 10.171, 6.862], [5.566, 6.926, 7.704], [3.08, 4.312, 6.757], [9.819, 0.13, 7.811], [9.836, 1.855, 10.531], [9.905, 0.201, 4.613]], "O": [[2.466, 0.454, 2.625], [9.604, 2.267, 8.533], [10.323, 7.073, 2.197], [6.515, 5.633, 6.668], [5.795, 9.396, 4.122], [1.014, 10.319, 5.416], [7.704, 8.057, 5.4], [2.416, 9.276, 10.366], [2.399, 4.718, 4.964], [8.321, 0.691, 10.835], [5.041, 1.324, 4.023], [9.707, 4.218, 6.576], [4.376, 4.402, 3.129], [2.005, 3.455, 2.668], [3.261, 0.441, 8.354], [3.892, 7.638, 3.888], [2.437, 3.007, 8.064], [7.053, 8.328, 8.07], [3.731, 7.758, 1.242], [10.593, 10.626, 9.89], [0.43, 5.298, 8.349], [7.027, 1.604, 2.253], [5.496, 1.061, 6.709], [5.99, 7.826, 0.477], [3.525, 0.378, 0.408], [1.397, 1.651, 10.058], [3.85, 5.811, 7.572], [9.231, 2.025, 3.509], [6.045, 10.366, 10.066], [9.457, 1.514, 6.205], [5.398, 10.672, 1.821], [4.311, 7.977, 9.417], [7.107, 3.869, 4.361], [10.745, 7.618, 9.987], [9.726, 4.512, 2.615], [8.391, 6.066, 0.772], [8.681, 4.98, 8.841], [8.677, 3.259, 0.481], [9.498, 6.851, 7.066], [0.025, 9.359, 0.949], [7.869, 10.489, 4.024], [9.289, 9.159, 8.612], [0.13, 1.459, 1.333], [7.435, 2.943, 7.038], [6.497, 4.243, 1.395], [3.429, 9.99, 5.021], [5.965, 5.839, 9.598], [2.081, 8.515, 7.867], [0.672, 1.52, 4.211], [6.47, 2.555, 9.553], [2.349, 6.581, 9.907], [7.671, 8.142, 2.704], [7.746, 0.299, 8.23], [4.81, 3.391, 5.972], [4.186, 5.091, 0.599], [2.998, 1.52, 5.599], [0.967, 0.71, 7.646], [8.423, 8.865, 10.787], [2.284, 6.009, 2.666], [0.088, 5.127, 0.394], [9.428, 9.806, 6.248], [4.675, 2.482, 1.292], [4.729, 8.244, 6.372], [10.202, 9.487, 3.416], [1.689, 8.528, 2.7]], "Si": [[4.874, 4.079, 1.601], [7.418, 8.864, 4.095], [2.778, 4.656, 3.401], [4.479, 8.76, 4.89], [2.077, 1.539, 8.578], [10.015, 9.02, 10.229], [4.603, 1.749, 5.561], [9.799, 5.449, 7.702], [0.095, 8.55, 2.379], [2.916, 7.476, 2.607], [2.619, 8.035, 9.304], [9.093, 2.829, 7.057], [9.881, 5.697, 1.463]]}}, "run_times": ["melt and quench on the learned potential PET-MAD-S 1.6 (with VASP's single points, to correct its pressure), 6 runs (100 atoms): 3,083 to 7,931 s each on 4 vCPUs (AMD EPYC, Intel Xeon).", "r²SCAN+rVV10 relaxation in VASP, 6 runs (100 atoms): 306 to 965 s each on 16 vCPUs (AMD EPYC, Intel Xeon).", "r²SCAN response to a field in VASP, 4 runs (100 atoms): 1,214 to 2,269 s each on 16 vCPUs (AMD EPYC).", "r²SCAN+rVV10 force constants in VASP, 4 runs (100 atoms): 539 to 1,454 s each on 16 vCPUs (AMD EPYC).", "r²SCAN+rVV10 elastic constants in VASP, 5 runs (100 atoms): 689 to 1,258 s each on 16 vCPUs (AMD EPYC, Intel Xeon).", "HSE06 levels in VASP, 4 runs (100 atoms): 107 to 260 s each on 16 vCPUs (AMD EPYC, Intel Xeon).", "r²SCAN optical spectrum in VASP, 4 runs (100 atoms): 483 to 681 s each on 16 vCPUs (AMD EPYC).", "r²SCAN+rVV10 elastic constants in VASP, with no result: 2,049 s on 16 vCPUs (AMD EPYC)."]}